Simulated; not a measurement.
{"formula": "C30H24N4", "space_group": "P-1", "property": "orbital make-up of the electronic states", "method": {"name": "r²SCAN+rVV10, with Löwdin's projections of the states", "program": "our DFT code", "known_error": "In our tests on 61 crystals, our DFT code and VASP agreed within 0.05 eV on a centre and 1 point on a share nine times in ten, but another choice of orbitals often changes a share by 10 to 60% of itself, and typically moves a centre by 0.1 eV, or by 0.3 for an early metal's d and 0.7 for a metal's p."}, "notes": ["Our DFT code projects the states on free atoms' orbitals, made orthogonal by Löwdin's method, and our own script averages over energy, so counts and shares are approximate.", "A shell's centre is the mean energy of the middle 80% of its filled states, over all its element's atoms, and its marks are the means around their 10% and 90% points. Its count includes its share of the bonds, so a formally empty shell has one too.", "Energies are from the valence-band top, and states are counted down to −12 eV. A shell may have gaps between its marks, so its centre is a mean and needn't be a level. Weight in a distant band can pull a mark far out, and the centre too.", "The shares of the highest filled and the lowest empty state are means over any states that are degenerate with them. Those within 0.3 eV can differ, since a flatter band nearby can outweigh that state.", "The rest of the states lies in shells that aren't named, such as most elements' outer s, or in no orbital, as between the atoms."], "caution": "Some of these results are doubtful; see the notes after them.", "structure": {"cell": {"a": 5.182, "b": 10.574, "c": 11.271, "alpha": 65.96, "beta": 77.13, "gamma": 80.7}, "sites": [["C", "2i", 0.053, 0.2041, 0.2969], ["C", "2i", 0.052, 0.1156, 0.2302], ["C", "2i", 0.0903, 0.5343, 0.3653], ["C", "2i", 0.129, 0.9816, 0.7241], ["C", "2i", 0.1507, 0.4024, 0.5926], ["C", "2i", 0.1272, 0.8055, 0.5914], ["C", "2i", 0.2373, 0.4385, 0.4568], ["C", "2i", 0.2781, 0.3983, 0.8455], ["C", "2i", 0.322, 0.9938, 0.6097], ["C", "2i", 0.3209, 0.904, 0.542], ["C", "2i", 0.3702, 0.2977, 0.7913], ["C", "2i", 0.3753, 0.3923, 0.9531], ["C", "2i", 0.3484, 0.814, 0.0421], ["C", "2i", 0.4345, 0.7116, 0.9908], ["C", "2i", 0.4467, 0.8108, 0.1478], ["H", "2i", 0.1302, 0.0514, 0.7726], ["H", "2i", 0.1375, 0.4834, 0.8019], ["H", "2i", 0.2005, 0.2797, 0.2585], ["H", "2i", 0.1977, 0.1268, 0.1418], ["H", "2i", 0.1262, 0.7397, 0.5386], ["H", "2i", 0.1696, 0.5646, 0.2612], ["H", "2i", 0.2021, 0.8968, -0.0005], ["H", "2i", 0.3004, 0.4712, 0.9932], ["H", "2i", 0.4145, 0.232, 0.6412], ["H", "2i", 0.4274, 0.3932, 0.4225], ["H", "2i", 0.3572, 0.7144, 0.9079], ["H", "2i", 0.3758, 0.8892, 0.1892], ["N", "2i", 0.3031, 0.3004, 0.6789], ["N", "2i", 0.5012, 0.0879, 0.5663]], "relaxed_in": "r²SCAN+rVV10", "starting_structure": "a measured one from the Crystallography Open Database"}, "values": {"filled_shells": {"C 2p": {"electrons_per_atom": 2.7, "centre_eV": -5.79, "lower_mark_eV": -10.2, "upper_mark_eV": -2.1}, "H 1s": {"electrons_per_atom": 0.7, "centre_eV": -6.92, "lower_mark_eV": -10.6, "upper_mark_eV": -4.3}, "N 2p": {"electrons_per_atom": 3.5, "centre_eV": -5.67, "lower_mark_eV": -10.1, "upper_mark_eV": -1.4}}, "shares_within_0.3_eV_of_the_valence_band_top_percent": {"C 2p": 63, "N 2p": 34, "the rest": 2}, "shares_within_0.3_eV_of_the_conduction_band_bottom_percent": {"C 2p": 61, "N 2p": 37, "the rest": 2}, "shares_of_the_highest_filled_state_percent": {"C 2p": 63, "N 2p": 34, "the rest": 2}, "shares_of_the_lowest_empty_state_percent": {"C 2p": 62, "N 2p": 36, "the rest": 2}}, "ground_state": {"method": "r²SCAN+rVV10", "program": "our DFT code", "energy_above_hull_meV_per_atom": 177, "magnetic_order": "none"}, "notes_on_the_results": {"notes": ["What a shell has below the lowest energy that is counted, as in the 2s bands of N, O and F, is left out, so its count can be short. That limit may run through a band here, so the marks and centres of C 2p, H 1s and N 2p may depend on it.", "The remaining notes are on the crystal's structure and ground state.", "Its volume ends 7% smaller than in the measured structure from which it began. The calculation leaves out thermal and zero-point expansion.", "In r²SCAN+rVV10, a gap as narrow as this crystal's is often half the real one, or less."]}, "run_times": {"this_property": ["Our DFT code, r²SCAN+rVV10 single point with density of states (58 atoms, 54 k-points, 396-point k-mesh for the density of states): 3.4 min on 16 vCPUs (Intel Xeon)."]}}